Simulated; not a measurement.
{"material": "a (111) superlattice of perovskite BaTiO₃ and CaTiO₃, with 3 and 1 planes of cations in turn, stress-free", "wanted": "its permittivity, soft modes and gap, as a capacitor's dielectric", "series": ["a (111) superlattice of perovskite BaTiO₃ and CaTiO₃, stress-free: the number of planes of each changes", "a (111) superlattice of perovskite BaTiO₃ and another oxide, with 3 and 1 planes of cations in turn, stress-free: that oxide changes"], "method": "Plane-wave PAW DFT in VASP 6.6.1 (a patched build, r10), at 0 K and without spin, in a neutral periodic cell, Ba₆Ca₂Ti₈O₂₄. It has a cutoff of 600 eV, mostly the GW potentials, a correction for Pulay stress, and 8 k-points, moved a quarter of a step off Γ. The learned potential PET-MAD searched for distortions from 34 shaken starts, and PBEsol relaxed its lowest minimum. Each functional relaxed the atoms and the lattice itself, and went on downhill wherever a vibration at Γ was unstable, alone or with a strain, whose stiffness was taken from the learned potential. So only distortions with this cell's period were tried. Force constants are by central differences: along all 117 directions in PBEsol, and along the soft and polar ones (21 in r²SCAN+rVV10 and 20 in the LDA) in the others, with PBEsol's between the rest. Optical permittivities and Born charges are by perturbation theory, which VASP doesn't have for meta-GGAs. So each permittivity that is labelled r²SCAN+rVV10 has that functional's structure and forces, but PBEsol's optical part and Born charges on that structure. For fields of 1 MV/cm, the atoms are relaxed at fixed strain under the field's forces on their zero-field Born charges, with the symmetry that the field leaves. Gaps are on a finer mesh through Γ. A hybrid's is for the r²SCAN+rVV10 structure, as PBEsol's gap there plus the hybrid's change from it on a coarse mesh. The dielectric-dependent hybrid is PBE0 with its share of exact exchange set to 1 over PBEsol's mean optical permittivity there.", "definitions": "Permittivities are relative and at fixed strain, for one domain with classical ions at 0 K, and have no part from moving walls, hopping defects or carriers. a, b and c are the conventional axes of the ideal perovskite structure, as this cell deforms them. Where it shears them, values along a, b and c are along the three perpendicular directions that lie nearest to them. A mean is a third of the trace. A numerical range is for every force constant being 0.1 eV/Å² stiffer or softer, and a permittivity is given as over a value where a direction that carries a dipole is too flat to resolve. The permittivity between two fields is the change in electric displacement over the change in field, each applied to the relaxed cell. An axis's soft mode is the lowest transverse vibration that gives at least a tenth of the ions' permittivity along it, or else the one that gives most. Where several give about a tenth, a slight change in the forces can change which that is. A negative frequency is an imaginary one. A polar distortion is one that allows a polarisation which the ions on their ideal sites wouldn't, and may be only a dopant's off-centring. Shifts are from the nearest ideal sites, less the anions' mean shift. Their polarisation has no part from the electrons, and includes that of the atoms that move around a dopant or vacancy, which isn't ferroelectricity. Space groups hold within 0.012 Å, and coordinations are Hoppe's effective ones. A cell's framework is the bonds of the cations on Ti's sites, up to 1.3 times each one's mean length. The cell counts as its phase while it keeps most of the ideal framework's bonds, gains few others, and keeps roughly its shape, so it may be tilted, distorted, or rebuilt around a dopant.", "known_errors": ["Against measurements, where the first method is judged by marks that were set beforehand. In these checks alone, a cell with any polar distortion counts as having a 1/ε of 0, since none of the measured crystals is ferroelectric.", "1/ε of titanates and KTaO₃ at room temperature, in r²SCAN+rVV10, PBEsol and the LDA: 5 values are off by a mean 46%, 61% and 32%, or with signs −43%, −61% and −12% (mark 20%). That misses. Scored again afterwards, with each polar cell's own permittivity: 5 values are off by a mean 36%, 42% and 32%, or with signs −33%, −41% and −12%.", "1/ε of rutile, titanates and BaZrO₃ under 50 K, in r²SCAN+rVV10, PBEsol and the LDA: 6 values are off by a mean 32%, 49% and 31%, or with signs −27%, −49% and −2.7% (mark 20%). That misses.", "1/ε between undoped oxides or their axes, in r²SCAN+rVV10, PBEsol and the LDA: 20 changes are off by 23%, 24% and 26% of their mean size (mark 50%); the sign is right in 20, 20 and 20 of 20 (mark 80%). That passes. Scored again afterwards, with each polar cell's own permittivity: 20 changes are off by 24%, 26% and 26% of their mean size; the sign is right in 20, 19 and 20 of 20.", "Whether a crystal, alloy or strained film is ferroelectric when cold, in r²SCAN+rVV10, PBEsol and the LDA: it's right in 17, 15 and 17 of 19 (mark 80%). That passes.", "SrTiO₃'s permittivity between ±1 MV/cm at room temperature, from a fit that is probably extrapolated, and which of two directions in rutile a field lowers more, in r²SCAN+rVV10, PBEsol and the LDA: 1 value is off by 39%, 54% and 17%, or with signs 39%, 54% and 17% (mark 30%); the sign is right in 1, 1 and 1 of 1 (mark 100%). That misses.", "Undoped oxides' soft modes at room temperature, in r²SCAN+rVV10, PBEsol and the LDA: 11 values are off by a mean 17%, 27% and 15%, or with signs −14%, −27% and −9% (mark 15%). That misses.", "Undoped oxides' lattice constants at room temperature, in r²SCAN+rVV10, PBEsol and the LDA: 12 values are off by a mean 0.2%, 0.3% and 1.2%, or with signs −0.2%, −0.3% and −1.2% (mark 0.5%). That passes.", "Undoped oxides' optical permittivity, which for the first method is PBEsol's on its structure, in r²SCAN+rVV10, PBEsol and the LDA: 7 values are off by a mean 15%, 16% and 15%, or with signs 15%, 16% and 15% (mark 10%). That misses.", "Undoped oxides' gaps, mostly optical ones, in HSE06, the dielectric-dependent hybrid, r²SCAN+rVV10, PBEsol and the LDA: 18 values are off by a mean 8%, 6%, 29%, 42% and 40%, or with signs −2.6%, 3.0%, −29%, −42% and −40% (mark 10%); 11 changes are off by 38%, 20%, 38%, 48% and 43% of their mean size (mark 50%); the sign is right in 10, 11, 10, 9 and 10 of 11 (mark 80%). That passes.", "No superlattice has a check against measurements.", "A ferroelectric cell's permittivity is that of one frozen domain. So a dopant or strain that makes it more polar can lower it here, and yet raise it at room temperature, by bringing the Curie point nearer. No such permittivity has a check against measurements.", "A finer k-mesh moved a soft mode's force constant by up to 0.1 eV/Å² in rutile, anatase and SrTiO₃, which is about 3% of a permittivity of 100, and 30% of one of 1,000. Equivalent axes can differ by as much. Four cases were repeated whole on finer meshes, which moved their gaps by under 1%.", "In the first 63 repeats in Quantum ESPRESSO, with other potentials, PBEsol's 1/ε differed by a median 3%. Soft crystals differed more: KTaO₃'s permittivity was about 330 here and 2,500 there, and BaO's 109 and 75.", "The learned potential slightly favours polar forms. Of the first 135 cells that were searched again from another seed, two ended lower, by 1 and 4 meV per formula unit. "], "doubts": ["Some of these results are doubtful; see the notes after them."], "static_permittivity_normal_to_the_layers": {"r²SCAN+rVV10": 183, "PBEsol": 136, "LDA": 149}, "static_permittivity_along_a_b_c": {"r²SCAN+rVV10": [356, 180, 27.1], "PBEsol": [263, 144, 26.5], "LDA": [230, 159, 33.6]}, "mean_static_permittivity": {"r²SCAN+rVV10": 188, "PBEsol": 145, "LDA": 141}, "principal_static_permittivities": {"r²SCAN+rVV10": [25.0, 180, 358], "PBEsol": [25.2, 145, 264], "LDA": [31.8, 159, 232]}, "optical_permittivity_along_a_b_c": {"PBEsol on the r²SCAN+rVV10 structure": [6.2, 6.17, 5.51], "PBEsol": [6.18, 6.14, 5.49], "LDA": [6.32, 6.31, 5.77]}, "normal to the layers": {"static_permittivity's_numerical_range": {"r²SCAN+rVV10": [163, 210], "PBEsol": [125, 151], "LDA": [137, 166]}, "permittivity_between_fields_of_±1_MV_per_cm": {"r²SCAN+rVV10": 164, "PBEsol": 140, "LDA": 153}, "polarisation_gained_in_each_field_uC_per_cm2": {"r²SCAN+rVV10": [9.9, 19.04], "PBEsol": [8.07, 16.6], "LDA": [9.38, 17.62]}, "energy_stored_in_each_field_J_per_cm3": {"r²SCAN+rVV10": [4.07, 9.43], "PBEsol": [3.51, 9.09], "LDA": [4.12, 9.42]}}, "soft_mode_along_a_b_c_per_cm": {"r²SCAN+rVV10": [68, 106, 173], "PBEsol": [81, 120, 167], "LDA": [82, 91, 173]}, "its_share_of_the_ions'_permittivity": {"r²SCAN+rVV10": [0.41, 0.15, 0.23], "PBEsol": [0.46, 0.13, 0.24], "LDA": [0.51, 0.1, 0.17]}, "the_cell's_lowest_and_highest_optical_vibration_per_cm": {"PBEsol": [77, 796]}, "gap_eV": {"r²SCAN+rVV10": 2.37, "PBEsol": 2.0, "LDA": 1.97, "HSE06": 3.5, "dielectric-dependent hybrid": 3.48}, "dielectric-dependent_hybrid's_share_of_exact_exchange": 0.168, "space_group": {"r²SCAN+rVV10": "P1, with a polar distortion", "PBEsol": "P1, with a polar distortion", "LDA": "P1, with a polar distortion"}, "a_b_c_A": {"r²SCAN+rVV10": [3.93, 3.937, 4.053], "PBEsol": [3.918, 3.927, 4.049], "LDA": [3.893, 3.899, 3.973]}, "angles_deg": {"r²SCAN+rVV10": [89.8, 90.2, 90.1], "PBEsol": [89.7, 90.1, 90.1], "LDA": [89.8, 90.2, 90.2]}, "volume_per_formula_unit_A3": {"r²SCAN+rVV10": 62.71, "PBEsol": 62.3, "LDA": 60.31}, "mean_polar_shift_of_Ti_along_a_b_c_A": {"r²SCAN+rVV10": [-0.013, 0.04, 0.186], "PBEsol": [-0.002, 0.045, 0.191], "LDA": [-0.014, 0.036, 0.154]}, "polarisation_of_the_ions'_shifts_by_formal_charges_uC_per_cm2": {"r²SCAN+rVV10": 29.8, "PBEsol": 31.7, "LDA": 26.9}, "mean_angle_at_the_anions_that_join_octahedra_deg": {"r²SCAN+rVV10": 171.4, "PBEsol": 170.9, "LDA": 172.1}, "what_explains_them_in_r²SCAN+rVV10": {"by_element": {"Ba": {"mean_bond_A": 2.812, "shortest_bond_A": 2.726, "coordination": 11.8, "largest_shift_A": 0.14, "mean_PBEsol_born_charge_along_a_b_c_e": [2.74, 2.74, 2.85]}, "Ca": {"mean_bond_A": 2.585, "shortest_bond_A": 2.454, "coordination": 7.8, "largest_shift_A": 0.46, "mean_PBEsol_born_charge_along_a_b_c_e": [2.54, 2.56, 2.61]}, "Ti": {"mean_bond_A": 1.947, "shortest_bond_A": 1.816, "coordination": 5.3, "largest_shift_A": 0.21, "mean_PBEsol_born_charge_along_a_b_c_e": [6.83, 6.77, 5.5]}, "O": {"largest_shift_A": 0.12, "mean_PBEsol_born_charge_along_a_b_c_e": [-3.17, -3.15, -2.76]}}, "framework's_bonds": {"ideal": 48, "lost": 0, "new": 0}, "valence_edge": {"over_the_mean_potential_at_the_oxygen_cores_eV": 122.22, "elements'_shares": {"O": 0.99}}, "conduction_edge": {"over_the_mean_potential_at_the_oxygen_cores_eV": 124.59, "elements'_shares": {"Ti": 0.95}}}, "changes": {"from": "perovskite BaTiO₃, stress-free", "1000 over the mean static permittivity": {"r²SCAN+rVV10": -15.2, "PBEsol": -11.0, "LDA": -4.1, "methods_agree_on_the_sign": "yes"}, "the gap, in eV": {"r²SCAN+rVV10": -0.38, "PBEsol": -0.32, "LDA": -0.16, "HSE06": -0.37, "dielectric-dependent hybrid": -0.4, "methods_agree_on_the_sign": "yes"}}, "r²SCAN+rVV10_structure": {"cell_A": [[3.935, -3.942, -0.012], [3.914, 3.944, 8.106], [-3.936, -3.919, 8.106]], "fractional_positions": {"Ba": "0.4973 0.0029 0.5045; 0.4991 0.2512 0.7514; 0.9973 0.0029 0.0045; 0.9991 0.2512 0.2514; 0.9992 0.5035 0.5004; 0.4992 0.5035 0.0004", "Ca": "0.9881 0.7742 0.7717; 0.4881 0.7742 0.2717", "Ti": "0.9961 0.1325 0.6298; 0.9962 0.3884 0.8759; 0.4961 0.1325 0.1298; 0.4962 0.3884 0.3759; 0.4973 0.6334 0.6310; 0.4943 0.8773 0.8854; 0.9973 0.6334 0.1310; 0.9943 0.8773 0.3854", "O": "0.9968 0.9835 0.5053; 0.2483 0.9903 0.7500; 0.0028 0.2439 0.7449; 0.7552 0.9929 0.7513; 0.4968 0.9835 0.0053; 0.2552 0.9929 0.2513; 0.7483 0.9903 0.2500; 0.5028 0.2439 0.2449; 0.2514 0.2466 0.4977; 0.7529 0.2464 0.4991; 0.4986 0.4994 0.4889; 0.2542 0.4991 0.7465; 0.7531 0.4974 0.7447; 0.5169 0.7462 0.7422; 0.2529 0.2464 0.9991; 0.9986 0.4994 0.9889; 0.2531 0.4974 0.2447; 0.0169 0.7462 0.2422; 0.2576 0.7465 0.4926; 0.7514 0.2466 0.9977; 0.7542 0.4991 0.2465; 0.7445 0.7443 0.4867; 0.2445 0.7443 0.9867; 0.7576 0.7465 0.9926"}}, "notes_on_the_results": {"doubts": ["In r²SCAN+rVV10, PBEsol and the LDA the cell is polar, so its permittivity may be a frozen ferroelectric's, and far from that at room temperature."]}, "run_times": ["a search with the learned potential PET-MAD, 3 runs (20 to 40 atoms): 81 to 304 s each on 16 vCPUs (AMD EPYC).", "PBEsol relaxation in VASP, 2 runs (40 atoms): 539 to 1,077 s each on 32 vCPUs (AMD EPYC).", "PBEsol forces on displaced atoms in VASP, 7 runs (40 atoms): 1,504 to 2,645 s each on 32 vCPUs (AMD EPYC, Intel Xeon).", "r²SCAN+rVV10 relaxation in VASP (40 atoms): 1,284 s on 32 vCPUs (AMD EPYC).", "PBEsol permittivity and Born charges by perturbation theory in VASP, 2 runs (40 atoms): 3,272 to 3,334 s each on 32 vCPUs (AMD EPYC, Intel Xeon).", "r²SCAN+rVV10 forces on displaced atoms in VASP, 7 runs (40 atoms): 1,089 to 1,671 s each on 32 vCPUs (AMD EPYC, Intel Xeon).", "r²SCAN+rVV10 relaxation under constant forces in VASP, 5 runs (40 atoms): 1,096 to 2,635 s each on 32 vCPUs (AMD EPYC, Intel Xeon).", "r²SCAN+rVV10 levels on a fine mesh in VASP (40 atoms): 964 s on 32 vCPUs (AMD EPYC).", "PBEsol relaxation under constant forces in VASP, 2 runs (40 atoms): 598 to 876 s each on 32 vCPUs (AMD EPYC, Intel Xeon).", "PBEsol levels on a fine mesh in VASP, 2 runs (40 atoms): 519 to 551 s each on 32 vCPUs (Intel Xeon).", "LDA relaxation in VASP (40 atoms): 517 s on 32 vCPUs (AMD EPYC).", "LDA forces on displaced atoms in VASP, 3 runs (40 atoms): 346 to 1,245 s each on 32 vCPUs (AMD EPYC, Intel Xeon).", "LDA permittivity and Born charges by perturbation theory in VASP (40 atoms): 3,236 s on 32 vCPUs (Intel Xeon).", "LDA relaxation under constant forces in VASP, 2 runs (40 atoms): 563 to 799 s each on 32 vCPUs (AMD EPYC, Intel Xeon).", "LDA levels on a fine mesh in VASP (40 atoms): 384 s on 32 vCPUs (AMD EPYC).", "HSE06 single point in VASP, 3 runs (20 to 40 atoms): 410 to 1,340 s each on 32 vCPUs (AMD EPYC, Intel Xeon).", "dielectric-dependent hybrid single point in VASP (40 atoms): 1,084 s on 32 vCPUs (AMD EPYC).", "PBEsol relaxation in VASP, 6 runs (20 atoms): 103 to 265 s each on 16 vCPUs (AMD EPYC, Intel Xeon).", "PBEsol forces on displaced atoms in VASP, 4 runs (20 atoms): 582 to 845 s each on 16 vCPUs (AMD EPYC).", "r²SCAN+rVV10 relaxation in VASP, 2 runs (20 atoms): 628 to 630 s each on 16 vCPUs (AMD EPYC).", "PBEsol permittivity and Born charges by perturbation theory in VASP, 2 runs (20 atoms): 872 to 1,120 s each on 16 vCPUs (AMD EPYC, Intel Xeon).", "r²SCAN+rVV10 forces on displaced atoms in VASP, 5 runs (20 atoms): 498 to 1,066 s each on 16 vCPUs (AMD EPYC, Intel Xeon).", "LDA relaxation in VASP, 2 runs (20 atoms): 141 to 174 s each on 16 vCPUs (AMD EPYC, Intel Xeon).", "LDA forces on displaced atoms in VASP, 3 runs (20 atoms): 151 to 623 s each on 16 vCPUs (AMD EPYC).", "PBEsol levels on a fine mesh in VASP, 2 runs (20 atoms): 107 to 291 s each on 16 vCPUs (AMD EPYC, Intel Xeon)."]}